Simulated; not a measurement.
{"film": "amorphous Ga–Zn oxide (Ga:Zn = 1:1)", "defect": "one added H", "method": "Plane-wave PAW DFT in VASP 6.6.1, with the potentials In_d, Ga_d_GW, Zn, O and H, at 450 eV, in a periodic amorphous cell of about 72 metal atoms, made self-consistent at the one k-point (¼, ¼, ¼). Each run begins with a rough one in PBEsol, which in a charged cell gives a BRMIX warning, as it starts from neutral atoms. Every run is a single point at a structure that r²SCAN relaxed in our DFT code, in a cell that a learned potential had quenched. A defect's structure is a minimum from a search about one site. It needn't be the lowest there, nor its charge the stable one. The cell has one defect for about 100 O, and a uniform background cancels any charge. Its O are matched to the perfect film's by the least movement, which also names any vacant site, and a distance from the defect is from the nearest of that site and its H. r²SCAN and LAK are meta-GGAs, and HSE06 is a screened hybrid. A quadrupole coupling, as NMR sees it, is C_Q = eQV_zz/h, where V_zz is the largest principal value in size of the electric field gradient at the nucleus, with the atoms at rest and no spin. η is that tensor's asymmetry, from 0 to 1, and near 1 the sign of C_Q means little. Q is 2.85783 for ²H, −25.58 for ¹⁷O, 772 for ¹¹⁵In, 107 for ⁷¹Ga and 122 for ⁶⁷Zn, in mb (Pyykkö, Mol. Phys. 116, 1328, 2018), the last good to 8%. The cores are frozen, so their polarisation is left out. The atoms described are any H, any hydroxyl's O, the nearest metal to any H on metal and, where electrons are trapped, the nearby metal or pair of metals whose spheres gain most s electrons in r²SCAN. Beside an H, those must also match the metals that hold the electrons in our DFT code. If that leaves no O or no metal, the most changed one is added, which is that within 4 Å whose 1s level the defect moves most, up or down. In, Ga and Zn count as bonded to O within 2.65, 2.35 and 2.5 Å, and to H within 2.45, 2.2 and 2.25, and H to O within 1.3.", "film's_making": "The film is modelled by 8 cubic, periodic and stoichiometric cells of 162 atoms, with no surface and no hydrogen of their own. A learned potential cooled each from a melt, at 10 K/ps from 1,900 to 700 K, at no pressure. r²SCAN relaxed the cells to zero pressure, though a cube keeps a shear stress of about 1 GPa, and aged them: it put a vacancy (neutral, and +2) or a proton at each O, or a hydride beside each metal atom, relaxed, undid that and relaxed again, and kept any form that was over 0.04 eV lower with no O–O or metal–metal bond. A wider search can still find lower ones. A sputtered or ALD film isn't made so, and its structure may differ.", "known_errors": "Against PySCF's r²SCAN with all electrons in 11 small molecules, the gradients at In, Ga and Zn were on average 10 to 12% too small with the usual potentials, and 2 to 4% with semicore ones, which free the next s and p shells. With either they were about 4% too small at O, and 3% too large at H. In four cells of amorphous InGaZnO₄, semicore potentials raised In's by 10%, Ga's by 9% and Zn's by 4%. No value here is corrected for that. In five defects' cells with the usual potentials, a cutoff of 600 eV or four k-points moved an element's in r²SCAN by under 1% on average. No larger cell was tried, and no second code has repeated a film.", "lab_check": "Against seven measured couplings of Zn, Ga and O in crystalline oxides and hydroxides, r²SCAN's median miss was 20%, which misses our bar of 15%, LAK's 20% and HSE06's 18%. r²SCAN's were 20 to 26% too small at three Ga, 43% at the one Zn, and up to 17% too large at three O. With semicore potentials, which we tried afterwards, its median miss was 18%. We found none at In or H, or in a film.", "series": "Quadrupole couplings: added H atoms in amorphous Ga–Zn oxide (Ga:Zn = 1:1)", "cell": {"name": "cell 6, site 107", "atoms_with_no_defect": "Ga36 Zn36 O90", "side_Å": 12.66, "film's_density_g/cm³": 5.17}, "charge": "−1", "hydrogen_is": "a hydroxyl", "atoms_within_4_Å_of_the_defect_or_described_below,_by_their_numbers_in_this_cell,_xyz_in_Å": "H 162: 0.00 0.00 0.00; O 161: 0.31 0.95 -0.31; O 153: -0.36 -1.34 0.51; Ga 1: -1.19 1.49 -1.28; Zn 62: 1.79 -1.56 -0.21; Zn 42: -0.19 -0.91 2.41; Zn 53: 0.79 2.00 1.56; O 157: -1.58 -0.02 -2.34; Zn 49: 2.30 1.49 -0.92; O 81: -2.60 1.44 -0.13; O 87: 1.37 -1.56 -2.15; Ga 5: -0.35 -1.41 -2.63; Ga 10: -1.77 -2.47 0.05; O 131: 1.25 0.49 2.78; O 147: -1.92 0.12 2.45; O 77: 3.12 -0.09 -0.25; Ga 17: -2.33 1.76 1.67; O 110: -1.32 -2.72 -1.71; O 107: -0.93 2.90 1.68; O 75: 2.07 2.85 0.49; O 141: -0.86 2.79 -2.50; Zn 55: -3.88 0.01 -0.24; Ga 2: 1.99 -3.79 0.60", "about_this_form": ["Its H is bonded as at charge +1, and metals nearby trap the two further electrons. Except in Ga-rich films with no In, such forms nearly always lie over their site's form at +1 in HSE06, even with the Fermi level at the conduction edge."], "nuclei": [{"nucleus": "²H of atom 162", "is": "a hydroxyl's H", "neighbours_(and_how_many_O_each_metal_has)": "nearest O at 1.046 and 1.48 Å; its O has Ga at 1.86 Å (4 O), Zn at 2.16 Å (4 O), Zn at 2.20 Å (4 O)", "C_Q_MHz": {"r²SCAN": 0.109, "LAK": 0.103, "HSE06": 0.107}, "η": {"r²SCAN": 0.13, "LAK": 0.14, "HSE06": 0.14}}, {"nucleus": "¹⁷O of atom 161", "is": "a hydroxyl's O", "neighbours_(and_how_many_O_each_metal_has)": "Ga at 1.86 Å (4 O), Zn at 2.16 Å (4 O), Zn at 2.20 Å (4 O); H at 1.046 Å", "from_the_defect_Å": 1.05, "in_the_perfect_film": "Ga at 1.83 Å (4 O), Zn at 2.07 Å (4 O), Zn at 2.09 Å (4 O), Zn at 2.09 Å (4 O)", "moved_from_there_Å": 0.26, "in_the_perfect_film_in_r²SCAN": {"C_Q_MHz": -3.34, "η": 0.32}, "C_Q_MHz": {"r²SCAN": 3.7, "LAK": 3.69, "HSE06": 3.82}, "η": {"r²SCAN": 0.8, "LAK": 0.94, "HSE06": 0.75}}, {"nucleus": "⁷¹Ga of atom 2", "is": "a metal with a share of the trapped electrons", "neighbours": "O at 1.93, 1.93 and 1.96 Å; nearest metal Zn at 2.38 Å", "from_the_defect_Å": 4.32, "in_the_perfect_film": "O at 1.82, 1.86, 1.89 and 1.90 Å; nearest metal Zn at 3.12 Å", "moved_from_there_Å": 0.33, "s_electrons_gained_in_r²SCAN": 0.16, "in_the_perfect_film_in_r²SCAN": {"C_Q_MHz": -13.6, "η": 0.59}, "C_Q_MHz": {"r²SCAN": -25.5, "LAK": -26.7, "HSE06": -26.9}, "η": {"r²SCAN": 0.72, "LAK": 0.69, "HSE06": 0.69}}, {"nucleus": "⁶⁷Zn of atom 62", "is": "a metal with a share of the trapped electrons", "neighbours": "O at 1.98, 1.98 and 2.28 Å; nearest metal Ga at 2.38 Å", "from_the_defect_Å": 2.39, "in_the_perfect_film": "O at 1.92, 1.93, 1.94 and 2.07 Å; nearest metal Zn at 2.78 Å", "moved_from_there_Å": 0.74, "s_electrons_gained_in_r²SCAN": 0.08, "in_the_perfect_film_in_r²SCAN": {"C_Q_MHz": 23.0, "η": 0.36}, "C_Q_MHz": {"r²SCAN": 27.2, "LAK": 27.8, "HSE06": 27.9}, "η": {"r²SCAN": 0.63, "LAK": 0.65, "HSE06": 0.69}}], "other_atoms_within_4_Å": {"columns": "the atom (and its neighbours), its distance from the defect in Å, C_Q in MHz in the perfect film in r²SCAN, the same here in r²SCAN, LAK and HSE06, and η here in r²SCAN", "rows": ["O 153 (GaZn2) 1.47 5.41 -4.38 -4.20 -4.53 0.73", "Ga 1 (4 O) 2.29 18.5 -18.5 -18.5 -19.2 0.64", "Zn 42 (4 O) 2.58 13.8 -17.5 -17.6 -18.0 0.70", "Zn 53 (4 O) 2.66 19.2 31.0 31.6 31.5 0.37", "O 157 (Ga3) 2.82 5.91 6.11 5.79 6.28 0.27", "Zn 49 (4 O) 2.89 21.1 26.8 27.2 27.4 0.81", "O 81 (Ga2Zn) 2.97 4.23 4.79 4.45 4.97 0.74", "O 87 (GaZn2) 2.99 4.50 -4.18 -3.93 -4.35 0.96", "Ga 5 (4 O) 3.00 -19.6 -19.0 -19.1 -19.9 0.63", "Ga 10 (4 O) 3.04 27.1 20.0 19.9 20.6 0.38", "O 131 (GaZn3) 3.08 1.56 -1.69 -1.60 1.73 0.97", "O 147 (Ga2Zn) 3.11 5.58 4.97 4.72 5.13 0.14", "O 77 (GaZn2) 3.13 4.95 5.40 5.01 5.60 0.52", "Ga 17 (4 O) 3.37 9.1 8.4 8.4 8.8 0.98", "O 110 (Ga3) 3.47 5.59 5.32 4.88 5.56 0.35", "O 107 (Ga2Zn) 3.48 5.00 5.15 4.76 5.37 0.50", "O 75 (GaZn2) 3.56 -2.62 3.40 3.10 3.64 0.83", "O 141 (GaZn3) 3.84 -3.09 -3.28 -3.14 -3.41 0.84", "Zn 55 (4 O) 3.89 26.3 24.2 24.5 24.4 0.17"]}, "run_times": ["r²SCAN ground state, with core levels and field gradients, in VASP, 2 runs (162 to 163 atoms): 529 to 751 s each on 16 vCPUs (AMD EPYC).", "LAK ground state, with core levels and field gradients, in VASP (163 atoms): 598 s on 16 vCPUs (AMD EPYC).", "HSE06 ground state, with core levels and field gradients, in VASP (163 atoms): 3,955 s on 16 vCPUs (AMD EPYC)."]}